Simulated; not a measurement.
{"formula": "Rb4IBr3", "space_group": "Cmmm", "property": "band gap", "method": {"name": "HSE06, without phonons or spin–orbit coupling, but for the values that name the coupling", "program": "dft"}, "notes": ["The change that spin–orbit coupling makes to the gap is from HSE06 made self-consistent with it."], "values": {"band_gap_eV": 5.02, "gap_type": "direct", "valence_top_at": "Γ", "conduction_bottom_at": "Γ", "least_direct_gap_eV": 5.02, "band_gap_with_spin_orbit_eV": 4.77, "least_direct_gap_with_spin_orbit_eV": 4.77}, "structure": {"cell": {"a": 9.853, "b": 13.933, "c": 4.925}, "sites": [["Rb", "4g", 0.2379, 0, 0], ["Rb", "4j", 0, 0.2442, 0.5], ["I", "2c", 0.5, 0, 0.5], ["Br", "2d", 0, 0, 0.5], ["Br", "4e", 0.25, 0.25, 0]], "relaxed_in": "r²SCAN+rVV10", "starting_structure": "a calculated one from the Alexandria database"}, "ground_state": {"method": "r²SCAN+rVV10", "program": "dft", "energy_above_hull_meV_per_atom": 10, "band_gap_eV": 4.45, "band_gap_with_spin_orbit_eV": 4.22, "magnetic_order": "none"}, "notes_on_the_results": {"on_the_method": {"known_error": "In our tests on ten ionic halides to which it gave 4 to 6 eV, HSE06 was 1.1 to 2.6 eV narrower than the measured band gap."}}, "run_times": {"this_property": ["HSE06 single point, 2 runs (8 atoms): 6 s (12 k-points) and 7 s (16 k-points) on 16 vCPUs (Intel Xeon).", "HSE06+SOC single point (8 atoms, 12 k-points): 21 s on 16 vCPUs (Intel Xeon).", "Together these used 9.1 vCPU-minutes."]}}